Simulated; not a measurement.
{"formula": "CdIn2GeAs4", "space_group": "I-42m", "property": "point defect", "of": {"defect": "Y on Cd's site"}, "method": {"name": "r²SCAN+rVV10 supercell at one k-point, searched from several starting structures in PBEsol, corrected for its size, and set against HSE06's band edges", "program": "VASP 6.6.1, with our DFT code for the band edges and the permittivity, and pydefect 0.10.1 for the correction", "known_error": "Twenty donors' levels were 0.15 eV from measured ones on average, but the seven deeper than 0.1 eV were 0.4 off and the worst 1.4; formation energies were 0.5 eV off for Schottky and Frenkel pairs, nearly all in halides, and a like calculation of neutral oxygen vacancies was 0.8 eV off."}, "notes": ["Charges from +1 to −1 were calculated, in a supercell of 48 atoms whose images lie 11.2 Å apart. There, at one mean-value k-point, away from Γ, VASP relaxed nine defect structures with PBEsol, and then, with r²SCAN+rVV10, the best at each charge that the defect held. A relaxation stops, often at its first step in the second functional, once it is predicted to gain under 4 meV more in the first or 8 meV in the second, and that gain is counted. One that runs out of steps may have up to 50 meV left. The size correction (after Kumagai and Oba) uses a static permittivity of 15.4 to 15.5 by axis, from our DFT code's perturbation theory with r²SCAN. That functional gives this crystal a direct gap of only 0.16 eV, so the permittivity is a rough one, from a coarse k-mesh that avoids the points of high symmetry."], "caution": "Some of these results are doubtful; see the notes after them.", "values": {"host_band_gap_eV": 0.47, "stable_charges": [1, 0], "transition_levels": [{"charges": "+1/0", "above_valence_band_eV": 0.46, "below_conduction_band_eV": 0.0, "kind": "shallow donor"}], "formation_energy_with_fermi_level_at_valence_band_top_eV": {"+1": 1.3, "0": 1.76}, "formation_energy_with_fermi_level_in_mid_gap_eV": 1.53, "growth_for_these_energies": {"favours_the_defect": "most", "chemical_potentials_from_elements_at_0_K_eV": {"Y": -3.55, "Cd": -0.31}, "in_equilibrium_with": ["the phases into which the crystal would decompose, in its place", "solid InAs from the Materials Project", "solid GeAs from the Materials Project", "solid YAs from the Materials Project"]}}, "structure": {"cell": {"a": 6.024, "c": 11.69}, "sites": [["Cd", "2a", 0, 0, 0], ["In", "4d", 0, 0.5, 0.25], ["Ge", "2b", 0, 0, 0.5], ["As", "8i", 0.235, 0.235, 0.3811]], "relaxed_in": "r²SCAN+rVV10", "starting_structure": "a calculated one from the Alexandria database"}, "ground_state": {"method": "r²SCAN+rVV10", "program": "our DFT code", "energy_above_hull_meV_per_atom": 6, "magnetic_order": "none"}, "notes_on_the_results": {"notes": ["Aligned by the mean electrostatic potential, HSE06's valence-band top lies 0.14 eV below r²SCAN+rVV10's, and its conduction-band bottom 0.18 eV above r²SCAN+rVV10's, whose gap is 0.14 eV with the supercell's settings. Unless it is said below, a deep level stays put while those edges move, so its depth changes by that edge's shift.", "The level (+1/0) is shallow: no deeper state of its electron was found by a search that began in PBEsol, and a hydrogen-like model with a calculated band mass of 0.051 free-electron masses binds it by under 0.01 eV.", "At a charge of +1, it has 4 As at 2.77 Å, where Cd had 4 As at 2.65 Å.", "These energies put the crystal 6 meV per atom above its competing phases of other formulas, which is within the functional's error, so it is taken as level with them, which narrows the chemical potentials' range or fixes them.", "At a charge of −1 the extra electrons spread widely from each of the search's usual starting structures that settled in PBEsol, whose conduction band lies too low. So three distorted starting structures were relaxed again at a k-point where that band lies 0.34 eV higher. The lowest structure that kept those electrons localised gave no such state back at the usual k-point, with its atoms held. A DX centre isn't ruled out.", "These numbers aren't settled, and are only for information. With the Fermi level at the valence-band top, the formation energy came out at 4.42 eV at a charge of −1.", "With so narrow a gap in r²SCAN the bands are far from parabolic, so the band mass is rough, and so is a shallow level's depth. Only the nearest neighbours are listed, so longer bonds may be left out.", "The remaining notes are on the crystal's structure and ground state.", "In r²SCAN+rVV10, a gap as narrow as this crystal's is often half the real one, or less."]}, "run_times": {"this_property": ["Our DFT code, r²SCAN single point, 2 runs (8 atoms): 11 s (75 k-points) and 14 s (200 k-points) on 4 vCPUs (AMD EPYC).", "Our DFT code, r²SCAN single point with band energies, 5 runs (8 atoms, 5×5×5 k-mesh): from 8 s (bands at 4 k-points) to 22 s (bands at 70 k-points) on 4 vCPUs (AMD EPYC), summing to 64 s.", "Our DFT code, HSE06 single point (8 atoms, 75 k-points): 41 s on 16 vCPUs (AMD EPYC).", "Our DFT code, HSE06 single point with band energies (8 atoms, 75 k-points, bands at 3 k-points): 69 s on 16 vCPUs (AMD EPYC).", "Our DFT code, r²SCAN DFPT permittivity and Born charges with their ground state (8 atoms, 75 k-points): 11 min on 4 vCPUs (AMD EPYC).", "Our DFT code, r²SCAN DFPT Γ-point phonons with their ground state (8 atoms, 75 k-points): 10 min on 16 vCPUs (AMD EPYC).", "pydefect, finite-size charge corrections, 10 runs: 2 s each on 4 vCPUs, summing to 20 s.", "Its runs, timed or not, include those on the perfect crystal, and any on an element, but not those behind its hull of competing phases."]}}